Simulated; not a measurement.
{"material": "A free film of antipolar orthorhombic (Pbca) HfO2 with (100) faces, 6 layers of cations thick, at its crystal's own lattice, with 2 × (O replaced by 2 F) on each face of the cell", "series": ["A free film of antipolar orthorhombic (Pbca) HfO2 with (100) faces, 6 layers of cations thick, at its crystal's own lattice, with both faces ended alike. What changes is the ending.", "A free film of HfO2 with faces that come from the fluorite cube's {100}, 6 layers of cations thick, at its crystal's own lattice, with 2 × (O replaced by 2 F) on each face of the cell. What changes is the phase and its face.", "A free film of antipolar orthorhombic (Pbca) HfO2 with (100) faces, 6 layers of cations thick, at its crystal's own lattice, with n × (O replaced by 2 F) on each face of the cell. What changes is the number n.", "A free film of a compound in the phase antipolar orthorhombic (Pbca) with (100) faces, 6 layers of cations thick, at its crystal's own lattice, with 2 × (O replaced by 2 F) on each face of the cell. What changes is the compound."], "method": "Plane-wave PAW DFT in VASP 6.6.1, with static nuclei and a 600 eV cutoff, on a neutral periodic film of Hf12O20F8 with 14 Å of vacuum and a dipole correction. It was cut from the crystal's r²SCAN+rVV10 structure (indexed on a cell of 9.976, 5.215 and 5.042 Å at 90.0°, 90.0° and 90.0°), with a face of 5.042 × 5.215 Å at 90.0°. Energies are on a 2×2 k-mesh that is shifted off Γ. Levels are on a 2×2 one with Γ, which can miss a band's edge, and so are HSE06's energies, as differences from r²SCAN+rVV10's. One-shot HSE06 is HSE06's energy and levels on r²SCAN+rVV10's orbitals, without self-consistency. There is no vibrational energy, substrate or electrode. The learned potential PET-MAD, with an electrostatic term of ours, relaxed 998 arrangements of a face on 2 cuts of the crystal, with the inside held, and then 35 whole films. With its steps, r²SCAN+rVV10 relaxed 2 structures, and this is the lowest that keeps the phase. The others ended +1.09 eV from it. No larger cell was searched, and no other phase unless the film fell into it. Every atom was free, with no symmetry. The other functionals' values are single points on that structure and on its crystal's. By our own marks, a film keeps its phase if at most a twentieth of its middle layers' bonds break, as few are new, and as vectors they lie within 0.35 Å of the crystal's on average. A bond that moves by over 1.2 Å counts as broken.", "known_errors": ["We have no measured energy for this sort of ending.", "The crystals' ionisation energies in HSE06, one-shot or self-consistent, against 9 from photoemission on oxides and GaN: 7% off on average (our mark is 10%), and 3 are too large in size; the changes between them are 71% off (mark 50%), and 24 of 27 go the right way. This missed our marks.", "A search with twice the effort, from another seed, found a lower form, by over 0.02 J/m², in 3 of 34 films with an ending or moved ions that keep their phase. The largest gain was 0.09 J/m², or 8% of their mean surface energy.", "The records give the forms so found, but a film with no such start may have missed as much.", "In PBEsol, Quantum ESPRESSO's energies for each area differ from VASP's by 1.1% on average, in 82 of our bare films.", "On average over the 348 of our bare HfO2 films that had both, one-shot HSE06 differs from self-consistent HSE06 by 0.3% in the energy for each area, +0.05 eV (+0.6%) in the ionisation energy and +0.13 eV (+2.5%) in the gap.", "Another code, our DFT code, with its own PAW files, puts the polar, antipolar and tetragonal crystals' r²SCAN+rVV10 energies over the monoclinic's within 2.1 meV per cation of VASP's, and within 3.5%."], "doubts": ["Some of these results are doubtful; see the notes after them."], "thickness_at_the_crystal's_density_nm": 1.5, "r²SCAN+rVV10_phase": "Of the 44 bonds that its middle has as cut, it has broken 0, and it has made 0 new. As vectors they lie 0.01 Å from the crystal's. The coordination there is 6.9. So it keeps its phase.", "energies": {"about": "The film's energy over that of its crystal and the gases, for the area of its two faces, so it's their mean. The cell takes up 8 HF and gives off 4 H2O, as free molecules at 0 K.", "surface_energy_J_per_m2": {"r²SCAN+rVV10": -1.284, "r²SCAN": -1.443, "PBEsol": -1.188, "LDA": -1.347, "one-shot HSE06": -1.289, "HSE06": -1.292}, "the_compound's_usual_phase": "monoclinic (P2₁/c)", "the_film's_energy_over_that_phase's_crystal_and_the_gases_meV_per_cation": {"r²SCAN+rVV10": -327.3, "r²SCAN": -350.6, "PBEsol": -282.7, "LDA": -339.6, "one-shot HSE06": -295.5, "HSE06": -295.4}, "its_own_crystal's_part_of_that_meV_per_cation": {"r²SCAN+rVV10": 24.0, "r²SCAN": 44.1, "PBEsol": 42.3, "LDA": 28.9, "one-shot HSE06": 56.9, "HSE06": 57.8}, "coverage": "7.61 × (O replaced by 2 F) per nm²", "energy_of_the_change_from_the_bare_film_eV": {"for": "each (O replaced by 2 F)", "r²SCAN+rVV10": -2.999, "r²SCAN": -2.917, "PBEsol": -2.574, "LDA": -2.885, "one-shot HSE06": -2.664, "HSE06": -2.661, "methods_agree_on_the_sign": "yes"}}, "r²SCAN+rVV10_stress": {"about": "The film's stress beyond its crystal's, as the mean of its two faces. It's positive where a face would shrink, and x is along the cell's first axis.", "surface_stress_N_per_m": {"xx": 1.05, "yy": 0.1, "xy": 0.0}}, "levels_eV": {"the_top's_vacuum_over_the_bottom's": {"r²SCAN+rVV10": 0.0, "r²SCAN": 0.0, "PBEsol": 0.0, "LDA": 0.0, "HSE06": 0.0}, "about_the_edges": "Against the vacuum beside each face. The film's own edges are its last filled and first empty levels, wherever in the film they lie. The crystal's edges are those of the bulk, placed by the mean potential at the middle layers' cations, so they leave out surface states and confinement.", "the_film's_own_edges": {"r²SCAN+rVV10": {"top": {"ionisation_energy": 8.17, "electron_affinity": 3.18}, "bottom": {"ionisation_energy": 8.17, "electron_affinity": 3.18}, "gap": 4.99}, "one-shot HSE06": {"top": {"ionisation_energy": 8.95, "electron_affinity": 2.68}, "bottom": {"ionisation_energy": 8.95, "electron_affinity": 2.68}, "gap": 6.27}, "HSE06": {"top": {"ionisation_energy": 9.0, "electron_affinity": 2.83}, "bottom": {"ionisation_energy": 9.0, "electron_affinity": 2.83}, "gap": 6.17}}, "the_crystal's_edges": {"r²SCAN+rVV10": {"top": {"ionisation_energy": 8.21, "electron_affinity": 3.29}, "bottom": {"ionisation_energy": 8.21, "electron_affinity": 3.29}, "gap": 4.92}, "one-shot HSE06": {"top": {"ionisation_energy": 8.97, "electron_affinity": 2.79}, "bottom": {"ionisation_energy": 8.97, "electron_affinity": 2.79}, "gap": 6.18}, "HSE06": {"top": {"ionisation_energy": 9.03, "electron_affinity": 2.94}, "bottom": {"ionisation_energy": 9.03, "electron_affinity": 2.94}, "gap": 6.09}}, "change_in_the_crystal's_ionisation_energy_from_the_bare_film_as_the_faces'_mean": {"r²SCAN+rVV10": 0.23, "one-shot HSE06": 0.23, "HSE06": 0.3, "methods_agree_on_the_sign": "yes"}}, "r²SCAN+rVV10_structure": {"about": "Coordinations are Hoppe's effective ones, with their weighted bond lengths. An anion's charge is Bader's, with its hydrogens'. A face's anions are those down to 1.2 Å under its outer layer of cations.", "space_group_within_0.05_A": "Pca2_1", "its_cut_leaves_two_like_faces": true, "the_crystal": {"coordination": 6.9, "bond_A": 2.132, "bader_charge_e": 2.66, "anions": ["8 O on 3 cations at 2.10 Å, -1.32 e", "8 O on 4 cations at 2.17 Å, -1.34 e"]}, "layers_of_cations_from_the_top": {"coordination": [7.0, 6.9, 6.9, 6.9, 6.9, 7.0], "bond_A": [2.091, 2.135, 2.133, 2.133, 2.135, 2.091], "bader_charge_e": [2.77, 2.67, 2.66, 2.66, 2.67, 2.77]}, "spacings_between_them_A": [2.687, 2.309, 2.69, 2.309, 2.687], "their_changes_from_the_crystal's_percent": [-0.1, 0.4, 0.1, 0.4, -0.1], "each_face's_anions_and_any_foreign_ones_inside": {"top": ["4 F on 2 cations at 2.10 Å, -0.73 e", "2 O on 3 cations at 2.09 Å, -1.31 e"], "bottom": ["4 F on 2 cations at 2.10 Å, -0.73 e", "2 O on 3 cations at 2.09 Å, -1.31 e"]}, "cell_A": [[5.042, 0.0, 0.0], [0.0, 5.215, 0.0], [0.0, 0.0, 29.1]], "fractional_positions": {"F": "0.0269 0.7059 0.7599; 0.5269 0.7939 0.7599; 0.4833 0.2635 0.7440; 0.9833 0.2364 0.7439; 0.9831 0.7363 0.2561; 0.4830 0.7635 0.2560; 0.5266 0.2939 0.2401; 0.0266 0.2059 0.2401", "Hf": "0.2436 0.9634 0.7179; 0.7436 0.5364 0.7179; 0.7455 0.0335 0.6256; 0.2455 0.4663 0.6256; 0.2553 0.9651 0.5462; 0.7553 0.5348 0.5462; 0.2552 0.4651 0.4538; 0.7552 0.0348 0.4538; 0.2453 0.9663 0.3744; 0.7453 0.5335 0.3744; 0.2434 0.4634 0.2821; 0.7434 0.0364 0.2821", "O": "0.8832 0.8662 0.6842; 0.3833 0.6337 0.6842; 0.3719 0.1262 0.6583; 0.8719 0.3737 0.6583; 0.0026 0.7607 0.5935; 0.5026 0.7392 0.5935; 0.4971 0.2620 0.5782; 0.9971 0.2379 0.5782; 0.1291 0.6246 0.5138; 0.6290 0.8752 0.5138; 0.6290 0.3752 0.4862; 0.1291 0.1246 0.4862; 0.9970 0.7379 0.4218; 0.4970 0.7619 0.4218; 0.5025 0.2392 0.4065; 0.0026 0.2607 0.4065; 0.8717 0.8737 0.3417; 0.3717 0.6262 0.3417; 0.3831 0.1337 0.3158; 0.8830 0.3661 0.3158"}}, "notes_on_the_results": {"doubts": ["It lies on another cut of the crystal than the one that breaks the fewest bonds, on which it ended higher or left its phase. Like films may lie on either cut, and a difference between them can be mainly due to that.", "The bare film that its change counts from lies on another cut of the crystal, so that change includes rearranging the film from one cut to the other.", "The bare film that its change counts from is only metastable, 0.37 J/m² over one that has left the phase, in r²SCAN+rVV10."]}, "run_times": ["a crystal's r²SCAN+rVV10 relaxation in VASP, with steps from PET-MAD, 2 runs (12 to 24 atoms): 473 to 482 s each on 16 vCPUs (AMD EPYC).", "a search of the faces with the learned potential PET-MAD, 7 runs (36 to 40 atoms): 62 to 344 s each on 16 vCPUs (AMD EPYC, Intel Xeon).", "a film's r²SCAN+rVV10 relaxation in VASP, with steps from PET-MAD, 9 runs (36 to 40 atoms): 324 to 1,116 s each on 16 vCPUs (AMD EPYC).", "relaxations with the learned potential PET-MAD, 9 runs (36 to 40 atoms): 31 to 121 s each on 8 vCPUs (AMD EPYC, Intel Xeon).", "a film's single points in VASP, in r²SCAN+rVV10, r²SCAN, PBEsol and the LDA, with Bader's charges by critic2, 2 runs (36 to 40 atoms): 494 to 738 s each on 16 vCPUs (AMD EPYC, Intel Xeon).", "a film's one-shot HSE06 single point in VASP, after one in r²SCAN+rVV10, 2 runs (36 to 40 atoms): 206 to 306 s each on 16 vCPUs (AMD EPYC).", "a film's HSE06 single point in VASP, after one in r²SCAN+rVV10, 2 runs (36 to 40 atoms): 1,001 to 1,150 s each on 32 vCPUs (AMD EPYC, Intel Xeon).", "a crystal's single points in VASP, in r²SCAN+rVV10, r²SCAN, PBEsol and the LDA, with Bader's charges by critic2 (24 atoms): 301 s on 8 vCPUs (AMD EPYC).", "a crystal's one-shot HSE06 single point in VASP, after one in r²SCAN+rVV10, 2 runs (24 atoms): 127 to 238 s each on 16 vCPUs (AMD EPYC, Intel Xeon).", "a crystal's HSE06 single point in VASP, after one in r²SCAN+rVV10, 3 runs (12 to 24 atoms): 583 to 3,796 s each on 32 vCPUs (AMD EPYC).", "a crystal's single points in VASP, in r²SCAN+rVV10, r²SCAN, PBEsol and the LDA, with Bader's charges by critic2, 2 runs (12 to 24 atoms): 176 to 325 s each on 16 vCPUs (AMD EPYC).", "a crystal's one-shot HSE06 single point in VASP, after one in r²SCAN+rVV10 (12 atoms): 135 s on 8 vCPUs (AMD EPYC).", "a molecule's r²SCAN+rVV10 relaxation in VASP, and its single points in the other functionals, 2 runs (2 to 3 atoms): 457 to 496 s each on 16 vCPUs (AMD EPYC)."]}